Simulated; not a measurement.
{"formula": "ZnFeGeO4", "space_group": "P4_122", "property": "magnetic ground state among collinear orders", "method": {"name": "r²SCAN+U (U = 2.5 eV on Fe)", "program": "dft", "known_error": "On oxides and halides with a U in our tests, it told rightly whether a magnet has a net moment or is an antiferromagnet in 158 of 184, missed measured ordered moments by 0.3 μB on average, and gave an order to 10 of 11 that really have none. Its competing phases and elements may have used any of our builds. Put on one zero, their energies agreed within 0.13 meV per atom in nine of ten, but about one magnetic run in fifty ended in another state."}, "notes": ["The moments are spins alone, and a site's is that within a sphere whose radius is about 0.4 of its atom's shortest bond.", "A label such as O1 counts that element's sites, in the structure's order.", "In our tests on oxides, the gap in r²SCAN with a U missed measured ones by 0.5 eV on average, and was about as often too wide as too narrow."], "caution": "Some of these results are doubtful; see the notes after them.", "values": {"magnetic_order": "antiferromagnetic", "kind_of_order_is_decided_in_this_method": true, "net_moment_μB_per_formula_unit": 0.0, "site_moments_μB": {"Fe": [3.33, -3.33], "O1": [0.04, -0.04], "O2": [0.04, -0.04]}, "list_of_orders": [{"order": "spins opposed in all of the Fe–Fe pairs at 3.55 Å, half at 3.74 Å and half at 5.92 Å", "energy_meV_per_magnetic_atom": -8.5}, {"order": "the ground state's order (spins opposed in all of the Fe–Fe pairs at 3.55 Å, all at 3.74 Å and none at 5.92 Å)", "energy_meV_per_magnetic_atom": -8.2}, {"order": "spins opposed in half of the Fe–Fe pairs at 3.55 Å, all at 3.74 Å and half at 5.92 Å", "energy_meV_per_magnetic_atom": -6.6}, {"order": "spins opposed in all of the Fe–Fe pairs at 3.55 Å, none at 3.74 Å and all at 5.92 Å", "energy_meV_per_magnetic_atom": -6.4}, {"order": "parallel spins", "energy_meV_per_magnetic_atom": 0}]}, "structure": {"cell": {"a": 6.015, "c": 8.236}, "sites": [["Zn", "4a", 0, 0.2494, 0], ["Fe", "4c", 0.2408, 0.2408, 0.375], ["Ge", "4b", 0.5, 0.2548, 0], ["O", "8d", 0.0408, 0.2731, 0.7471], ["O", "8d", 0.2725, 0.4812, 0.9813]], "relaxed_in": "r²SCAN+U (U = 2.5 eV on Fe)", "starting_structure": "a calculated one from the Open Quantum Materials Database"}, "ground_state": {"method": "r²SCAN+U", "program": "dft", "energy_above_hull_meV_per_atom": 28}, "notes_on_the_results": {"notes": ["By their coarse meshes of k-points, the list's energies can be several meV off.", "Spins are opposed in all of the Fe–Fe pairs at 3.55 Å and in all at 3.74 Å. The spins form alternating (110) layers, 2.1 Å apart.", "No state is clearly lower than this one, of those found from 12 collinear starts. The list's distances and energies, per Fe, are from rougher runs with fewer k-points, on the structure relaxed from parallel spins. With the full k-points, and relaxed only where that promised a gain, this state lies 8.3 meV per Fe below parallel spins. Relaxing this order promised next to no gain, so its structure is the one to which the parallel start relaxed. The list leaves out further states, from −6.2 up.", "The electrons with a U may settle in several states, and this is the lowest that a search found in this cell."]}}